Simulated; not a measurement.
{"formula": "C8H7BrO2", "space_group": "P2_1", "property": "effective masses", "method": {"name": "r²SCAN+rVV10 without spin–orbit coupling or phonons, as the bare bands' conductivity masses, averaged over each edge's carriers at 300 K", "program": "The DFT code and BoltzTraP2 26.3.1"}, "notes": ["A carrier's mass is the harmonic mean over directions.", "The distance to the next band is the least at one k-point, among the states within 0.1 eV of the edge.", "Values are capped at 50 mₑ. A heavier mass is only rough, and the interpolation's noise can make it far too light.", "Coordinates of k are in the reciprocal axes of the conventional cell.", "The remaining notes are on the crystal's structure and ground state.", "In a crystal of molecules, the gap in r²SCAN+rVV10 was typically 35 to 45% narrower than by G₀W₀ in our tests."], "values": {"electron_mass_mₑ": 3.5, "electron_masses_by_direction_mₑ": {"along b": 1.9, "along a": 3.0, "normal to the ab plane": "over 50"}, "electron_density_of_states_mass_mₑ": 5.5, "effective_density_of_conduction_states_at_300_K_per_cm3": 3.2e+20, "conduction_bottom_at": "zone-boundary point k = (0, 0.5, 0)", "distance_to_the_next_conduction_band_eV": 0.0, "hole_mass_mₑ": 3.4, "hole_masses_by_direction_mₑ": {"along a": 1.2, "along b": 36, "normal to the ab plane": "over 50"}, "hole_density_of_states_mass_mₑ": 5.5, "effective_density_of_valence_states_at_300_K_per_cm3": 3.2e+20, "valence_top_at": "zone-boundary point k = (0.5, 0, −0.5)", "distance_to_the_next_valence_band_eV": 0.0}, "structure": {"cell": {"a": 4.548, "b": 5.292, "c": 15.357, "beta": 94.69}, "sites": [["C", "2a", 0.0186, 0, 0.2589], ["C", "2a", 0.0588, 0.8503, 0.333], ["C", "2a", 0.0931, 0.1247, 0.659], ["C", "2a", 0.1883, 0.4274, 0.8077], ["C", "2a", 0.2979, 0.0537, 0.7264], ["C", "2a", 0.3496, 0.8132, 0.0567], ["C", "2a", 0.3504, 0.2048, 0.8007], ["C", "2a", 0.4194, 0.6301, 0.1307], ["H", "2a", 0.0142, 0.8617, 0.9708], ["H", "2a", 0.0566, 0.0098, 0.6008], ["H", "2a", 0.1431, 0.1722, 0.2525], ["H", "2a", 0.2195, 0.5469, 0.8651], ["H", "2a", 0.2952, 0.9972, 0.0839], ["H", "2a", 0.4224, 0.8807, 0.7211], ["H", "2a", 0.4472, 0.3398, 0.9765], ["O", "2a", 0.1189, 0.7192, -0.0005], ["O", "2a", 0.2885, 0.428, 0.1328], ["Br", "2a", 0.3186, 0.9678, 0.4274]], "relaxed_in": "r²SCAN+rVV10", "starting_structure": "a measured one from the Crystallography Open Database"}, "ground_state": {"method": "r²SCAN+rVV10", "program": "dft", "energy_above_hull_meV_per_atom": 235, "magnetic_order": "none"}, "notes_on_the_results": {"notes": ["Electrons, whose edge lies at the zone-boundary point k = (0, 0.5, 0): 1.91 mₑ along b, 3.05 along a and 220 normal to the ab plane, with a harmonic mean of 3.51. Their density-of-states mass, with all bands and valleys, is 5.45 mₑ. Two bands meet at the edge, to within 5 meV.", "Holes, whose edge lies at the zone-boundary point k = (0.5, 0, −0.5): 1.18 mₑ along a, 36.0 along b and 52 normal to the ab plane, with a harmonic mean of 3.37. Their density-of-states mass, with all bands and valleys, is 5.49 mₑ. At the edge's own wavevector, the next band lies 0.12 eV lower. Among the states within 0.1 eV of the edge, that vertical distance falls to zero.", "The remaining notes are on the crystal's structure and ground state.", "Its volume ends 7% smaller than in the measured structure from which it began. The calculation leaves out thermal and zero-point expansion."], "on_the_method": {"known_error": "We have no test on crystals of molecules or on bands as narrow as its electrons' and holes', whose masses depend strongly on the functional, and whose real carriers often hop as small polarons."}}, "run_times": {"this_property": ["r²SCAN+rVV10 single point with band energies, 5 runs (36 atoms, 24 k-points): from 13 s (bands at 45 k-points) to 40 s (bands at 320 k-points) on 16 vCPUs (AMD EPYC), summing to 2.1 min.", "BoltzTraP2, band interpolation and Boltzmann transport (36 atoms, 6 bands, 521 irreducible k-points): 5 s on 4 vCPUs (AMD EPYC).", "Together these used 34 vCPU-minutes."]}}